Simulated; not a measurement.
{"step": "CH2CO* → CH2* + CO*", "face": "Mo(321)", "about": "Part of a network of reactions for the thermal atomic layer deposition of Mo on itself. The slab was cut from the crystal at rev-vdW-DF2's lattice (a = 3.149 Å), and is 8.2 Å thick, with its lowest 45% of atoms held. It has narrow (110) terraces, between close-packed steps. In rev-vdW-DF2's tests of this slab with Cl, CO and an adatom, a finer k-mesh than the energies' moved an energy of adsorption by up to 0.02 eV (0.9%), a wider cell (where the site was the same) by 0.010 eV (0.5%), and more held layers by 0.007 eV (0.4%), where the percentages are of those energies' mean size.", "method": "Plane-wave PAW DFT in our DFT code. rev-vdW-DF2 made the structures and vibrations, from starts that learned potentials proposed, and r²SCAN+rVV10, optB88-vdW and RPBE are single points on those structures. optB88-vdW is close kin to rev-vdW-DF2, so their agreement shows little, and RPBE has no dispersion, so it binds large fragments too weakly. A star marks what is adsorbed. Each fragment is alone in its cell on a clean face, where a film that grows is crowded and rough. Energies are electronic, with no zero-point energy unless they say so. The slab is Mo66, with its lowest 30 atoms held, in a cell of 1.11 nm² by 22.5 Å, with a dipole correction. Its k-mesh is 2×2 shifted for structures and 3×3 for energies, which are extrapolated from a Gaussian smearing of 0.2 eV. Each energy had a search for lower electronic states. rev-vdW-DF2's also tested for a magnet, and the other methods have spin only where it found one. Wavenumbers are with the slab held still, so by the reduced mass the stretch of a bond to one of its atoms is too low, by up to about half where that atom is much the lighter. Reactants and products are each at their lowest found, and apart, from runs that aren't among those timed here. Free molecules and solids were relaxed in rev-vdW-DF2 too, in cells and meshes of their own, and each method has one cutoff for them and the slab. Atoms count as bonded within 1.22 times the sum of their covalent radii plus 0.1 Å, and hollows of different stacking aren't told apart.", "search": "The learned potential PET-MAD began 18 scans and 40 guesses with the bonds half made, and refined the lowest, which it also tried at 24 other places. Another learned potential climbed from 32 copies of the lowest tops. DFT tried 2 of the lowest paths, and a lower one may exist. Moves between sites and conformers are taken to be faster than the step. One calculator jumped between all these structures, which is the likely cause of any warning on its trajectory's energy.", "known_errors": ["Against 15 barriers of small molecules on Ru, Rh, Ir and NiAl, derived from measurements (three are those of functionals that match molecular beams, one of them RPBE), the mean absolute error was 0.41 eV (46% of the mean size) in rev-vdW-DF2, 0.50 (55%) in r²SCAN+rVV10, 0.35 (39%) in optB88-vdW and 0.16 (18%) in RPBE. On average rev-vdW-DF2 put the 7 from the gas 0.56 eV (77%) too low, the 5 splittings on the surface 0.29 eV (31%) too low and the 3 recombinations 0.28 eV (22%) too high. In rev-vdW-DF2, 29 differences between them of over 0.2 eV (0.87 on average) were 58% off, and 86% had the right sign. So rev-vdW-DF2 missed our pass mark (0.2 eV and 25%, with differences under 50% off and 85% right in sign). RPBE met it. Trends between faces are barely tested. No measured case had a halogen, a precursor or a large ligand, or was on Mo or a silicide.", "A random 162 steps were searched again on PET-MAD alone, about three times as hard and from another seed. In rev-vdW-DF2 its top was over 0.1 eV lower (about 14% of a typical barrier) in 24, and that much higher in 11. Only 10 of the lower ones were converged saddles that lead to the products, and those were at most 0.5 eV lower.", "As a test of the program alone, VASP made r²SCAN+rVV10 single points on the same structures for 1099 steps of smaller fragments without spin. Its barriers differed from our DFT code's by a mean 0.004 eV (0.6% of their mean size), and by at most 0.03."], "outcome": "The top is a saddle that was converged on DFT's forces, with a negative curvature along its mode. DFT relaxations from its two sides gave the structures before and after it. Those could stop at 0.05 eV/Å, so either may be a shelf and no true minimum.", "top_above_the_reactants_eV": {"rev-vdW-DF2": 0.81, "r²SCAN+rVV10": 0.85, "optB88-vdW": 0.8, "RPBE": 0.79, "range": "0.06 eV, 7% of their mean size (0.05 eV without RPBE)"}, "top_above_the_free_molecule_eV": {"rev-vdW-DF2": -2.19, "r²SCAN+rVV10": -2.45, "optB88-vdW": -2.06, "RPBE": -1.14, "range": "1.31 eV, 67% of their mean size (0.39 eV without RPBE)", "signs": "agree"}, "reaction_energy_eV": {"rev-vdW-DF2": -0.01, "r²SCAN+rVV10": -0.08, "optB88-vdW": -0.02, "RPBE": -0.14, "range": "0.13 eV, of values near zero (0.07 eV without RPBE)", "signs": "too near zero to tell"}, "rates": {"about": "By transition-state theory, at kT/h over the highest in free energy of the top and the two sides, with no tunnelling, diffusion or count of equivalent paths. Where two fragments meet, a constant is per site, and is to be multiplied by both coverages. The adsorbate's atoms vibrate harmonically on a rigid slab, with imaginary modes and those under 50 cm⁻¹ raised to that, which understates the entropy of what is loosely bound.", "°C": [200, 300, 400], "forward": {"rev-vdW-DF2_zero_point_change_to_the_top_eV": -0.08, "rev-vdW-DF2_prefactor_over_the_top_at_300_°C_per_s": "1.3e+13", "log10_rate_constant_per_s": {"rev-vdW-DF2": [5.2, 6.6, 7.7], "r²SCAN+rVV10": [4.8, 6.3, 7.4], "optB88-vdW": [5.3, 6.7, 7.8], "RPBE": [5.4, 6.8, 7.8], "range": [0.6, 0.5, 0.4], "range_without_RPBE": [0.5, 0.4, 0.4]}}, "backward": {"rev-vdW-DF2_zero_point_change_to_the_top_eV": 0.04, "rev-vdW-DF2_prefactor_over_the_top_at_300_°C_per_s": "1.2e+12", "log10_rate_constant_per_s": {"rev-vdW-DF2": [2.9, 4.5, 5.6], "r²SCAN+rVV10": [1.8, 3.6, 4.8], "optB88-vdW": [2.9, 4.5, 5.6], "RPBE": [1.8, 3.6, 4.8], "range": [1.1, 0.9, 0.8], "range_without_RPBE": [1.1, 0.9, 0.8]}}, "from_the_gas": {"about": "Of an ideal gas that is trapped at every collision, and then either leaves or takes this step, on 15 sites a nm².", "collisions_per_site_and_s_at_10_Pa": [12000.0, 11000.0, 10000.0], "log10_chance_per_collision": {"rev-vdW-DF2": [0.0, 0.0, 0.0], "r²SCAN+rVV10": [0.0, 0.0, 0.0], "optB88-vdW": [0.0, 0.0, 0.0], "RPBE": [0.0, 0.0, 0.0], "range": [0.0, 0.0, 0.0], "range_without_RPBE": [0.0, 0.0, 0.0]}}}, "in_rev-vdW-DF2": {"apart": {"CH2CO*": "C to 3 Mo (×2); H to 1 Mo; O to 1 Mo", "CH2*": "C to 3 Mo; H to 1 Mo", "CO*": "C to 4 Mo; O to 1 Mo"}, "along_the_path": {"before": {"eV_against_the_top_on_the_structures_mesh": -0.8, "parting_C1–C4_Å": 1.48, "bonded": "C to 3 Mo (×2); H to 1 Mo; O to 1 Mo"}, "top": {"eV_against_the_top_on_the_structures_mesh": 0.0, "parting_C1–C4_Å": 2.18, "bonded": "C to 3 Mo (×2); O to 1 Mo"}, "after": {"eV_against_the_top_on_the_structures_mesh": -0.44, "parting_C1–C4_Å": 3.86, "bonded": "C to 3 Mo; H to 1 Mo; C to 2 Mo; O to 1 Mo"}}, "at_the_top": {"bonds_to_the_slab_Å": {"C1–Mo(s)": [2.18, 2.24, 2.27], "C4–Mo(s)": [2.04, 2.22, 2.59], "O5–Mo(s)": [2.15]}, "own_bonds_Å": {"C1–H2": 1.12, "C1–H3": 1.12, "C4–O5": 1.26}, "bader_charge_e": -1.49, "bader_charges_e": {"C1": -0.72, "H2": 0.04, "H3": 0.04, "C4": 0.27, "O5": -1.11}, "work_function_eV": {"clean": 4.45, "with_it": 4.6}, "d_band_centre_of_the_bonded_atoms_when_clean_eV": -0.19, "largest_move_of_a_slab_atom_Å": 0.15, "wavenumbers_cm-1": "304i 205 255 295 342 355 392 435 526 690 833 1237 1357 2722 2767", "structure_Å": "C1 0.00 0.00 0.53; H2 0.74 -0.58 1.15; H3 -0.47 0.74 1.23; C4 -1.43 -1.53 1.11; O5 -0.74 -2.28 1.85; Mo(s) -1.04 -0.73 -1.32; Mo(s) -0.03 1.80 -0.71; Mo(s) 1.90 -0.18 -0.71; Mo(s) -3.19 -1.50 0.07; Mo(s) -0.98 -3.43 0.05"}}, "notes": ["No barrier was sought between the gas and its adsorbed state."], "run_times": ["a search for a fragment's poses with the learned potential PET-MAD (71 atoms): 279 s on 16 vCPUs (Intel Xeon).", "a search for a step's saddles with the learned potential PET-MAD (71 atoms): 801 s on 16 vCPUs (Intel Xeon).", "rev-vdW-DF2 search for a saddle and its ends in our DFT code, with the learned potential PET-MAD choosing the steps (71 atoms): 625 s on 16 vCPUs (AMD EPYC).", "rev-vdW-DF2 relaxation of a slab in our DFT code (66 atoms): 29 s on 16 vCPUs (AMD EPYC).", "rev-vdW-DF2 single point on a slab in our DFT code, with a search for lower electronic states, 3 runs (66 to 71 atoms): 15 to 927 s each on 16 vCPUs (AMD EPYC, Intel Xeon).", "r²SCAN+rVV10 single point on a slab in our DFT code, with a search for lower electronic states, 2 runs (66 to 71 atoms): 109 to 141 s each on 16 vCPUs (AMD EPYC).", "optB88-vdW single point on a slab in our DFT code, with a search for lower electronic states, 2 runs (66 to 71 atoms): 31 to 52 s each on 16 vCPUs (AMD EPYC).", "RPBE single point on a slab in our DFT code, with a search for lower electronic states, 2 runs (66 to 71 atoms): 29 to 65 s each on 16 vCPUs (AMD EPYC, Intel Xeon).", "searches for saddles and their ends with a learned potential, and not DFT (71 atoms): 21 s on one shared H100.", "rev-vdW-DF2 force constants of an adsorbate by finite differences in our DFT code (71 atoms): 1,283 s on 16 vCPUs (Intel Xeon)."]}